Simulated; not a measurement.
{"formula": "Rb2Hg2SnTe4", "space_group": "C2/m", "property": "point defect", "of": {"defect": "Te vacancy", "site": ["Te", "4i", 0.4922, 0, 0.2533]}, "method": {"name": "DD-RSH-CAM supercell at one k-point, with the atoms held where r²SCAN+rVV10 left them after a search in PBEsol, and corrected for its size", "program": "VASP 6.6.1, with our DFT code for the band gap and the permittivities, and pydefect 0.10.1 for the correction", "known_error": "Seven anion vacancies' levels were 0.2 eV from measured ones on average."}, "notes": ["Only the nearest neighbours are listed, so longer bonds may be left out."], "caution": "Some of these results are doubtful; see the notes after them.", "structure": {"cell": {"a": 17.044, "b": 4.646, "c": 8.559, "beta": 109.46}, "sites": [["Rb", "4i", 0.1297, 0, 0.5712], ["Hg", "4i", 0.334, 0, 0.0225], ["Sn", "2a", 0, 0, 0], ["Te", "4i", 0.2006, 0, 0.1894], ["Te", "4i", 0.4922, 0, 0.2533]], "relaxed_in": "r²SCAN+rVV10", "starting_structure": "a calculated one from the Alexandria database"}, "values": {"host_band_gap_eV": 0.94}, "ground_state": {"method": "r²SCAN+rVV10", "program": "our DFT code", "energy_above_hull_meV_per_atom": 28, "magnetic_order": "none"}, "notes_on_the_results": {"notes": ["Charges from +2 to 0 were calculated, in a supercell of 54 atoms whose images lie 12.1 Å apart. There, at one mean-value k-point, away from Γ, VASP relaxed eight defect structures with PBEsol, and then, with r²SCAN+rVV10, the best at each charge that the defect held. A relaxation stops, often at its first step in the second functional, once it is predicted to gain under 4 meV more in the first or 8 meV in the second, and that gain is counted. One that runs out of steps may have up to 50 meV left. The size correction (after Kumagai and Oba) uses a static permittivity of 11 to 76 by axis. Of two sites it is on the one that is lowest at a charge of +2, by 0.53 eV in PBEsol. Its other charges were started only there, and on another site its levels may differ.", "VASP then ran DD-RSH-CAM on two of the defect's structures and on the perfect cell, with the atoms held. Those are the states that were stable in r²SCAN or might become so, and the hybrid hasn't tested any other charge. The valence-band top is the perfect cell's highest level, moved by r²SCAN's step from its k-point to the true top, and the gap of 0.9 eV is DD-RSH-CAM's by our DFT code. These values leave out spin–orbit coupling, which hardly changes the ground state's gap. DD-RSH-CAM's share of exact exchange falls from 100% at short range to 11% at long range, which is the inverse of the crystal's electronic permittivity, and is half way between at 0.4 Å.", "As the Fermi level rises through the gap, the defect's charge seems to go from +2 to 0. (+2/0) isn't settled: at a charge of +1, not every starting structure settled in the search for a distortion that traps its electron. Whatever that state's energy, the charges +2 and 0 cross 0.13 eV above the valence-band top and 0.80 eV below the conduction-band bottom. The charge of 0 may not be stable at all, since the state at a charge of +1 may lie lower. No negative state was found to be stable in the gap.", "Counting from the valence-band top, the study from r²SCAN+rVV10's energies, in HSE06's gap of 0.7 eV, has no level in the gap.", "At a charge of +2, one Hg atom nearby moves 1.3 Å, and then has 4 Te at 2.82 to 3.03 Å and 2 Sn at 3.28 to 3.38 Å, while 2 other Hg atoms move 0.7 to 1.3 Å. At a charge of 0, one Hg atom nearby moves 1.1 Å towards the site, and then has 2 Sn at 3.20 Å, 3 Te at 3.55 to 3.67 Å and 2 Rb at 3.89 Å.", "No run was made at a negative charge, since the search stops where PBEsol shows no level of the defect's own for more electrons, so such a state isn't ruled out. Not every starting structure settled in the search for a distortion that traps an electron at a charge of +2, so a lower state at a charge of +1 may have been missed.", "The remaining notes are on the crystal's structure and ground state.", "In r²SCAN+rVV10, a gap as narrow as this crystal's is often half the real one, or less."]}, "run_times": {"this_property": ["Our DFT code, r²SCAN DFPT permittivity and Born charges with their ground state (9 atoms, 80 k-points, 640-point k-mesh for the density and further k-points of its own for the field's response): 5.1 min on 16 vCPUs (Intel Xeon).", "Our DFT code, RPA@r²SCAN dielectric matrix at one q-point with its ground state (9 atoms, 3 k-points, 1,333 empty bands, 150 eV screening cutoff): 72 s on 16 vCPUs (Intel Xeon).", "Our DFT code, DD-RSH-CAM single point (9 atoms, 72 k-points): 2.0 min on 32 vCPUs (Intel Xeon).", "Our DFT code, DD-RSH-CAM's screened stand-in single point with band energies (9 atoms, 72 k-points, bands at 7 k-points): 3.8 min on 32 vCPUs (Intel Xeon).", "Our DFT code, r²SCAN single point, 2 runs (9 atoms): 14 s (36 k-points) and 34 s (135 k-points) on 4 vCPUs (Intel Xeon).", "Our DFT code, r²SCAN single point with band energies, 2 runs (9 atoms, 80 k-points): 13 s (bands at 63 k-points) and 17 s (bands at 142 k-points) on 16 vCPUs (Intel Xeon).", "Our DFT code, r²SCAN single point with band energies, 2 runs (9 atoms, 80 k-points): 36 s (bands at 4 k-points) and 46 s (bands at 30 k-points) on 4 vCPUs (Intel Xeon).", "Our DFT code, HSE06 single point with band energies (9 atoms, 72 k-points, bands at 7 k-points): 3.4 min on 32 vCPUs (Intel Xeon).", "Our DFT code, r²SCAN DFPT Γ-point phonons, permittivity and Born charges with their ground state (9 atoms, 80 k-points, 640-point k-mesh for the density and further k-points of its own for the field's response): 5.3 min on 16 vCPUs (Intel Xeon).", "Our DFT code, r²SCAN DFPT Γ-point phonons with their ground state (9 atoms, 288 k-points): 3.2 min on 16 vCPUs (Intel Xeon).", "pydefect, finite-size charge corrections, 10 runs: 2 to 7 s each on 4 vCPUs, summing to 35 s.", "Its runs, timed or not, include those on the perfect crystal, and the semilocal search for the defect's structures."]}}